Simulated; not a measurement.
{"formula": "Ba6Po5Se", "space_group": "C2/m", "property": "relaxed structure and formation energy", "method": {"name": "r²SCAN+rVV10", "program": "our DFT code", "known_error": "On compounds with a large volume per atom in our tests, it missed measured formation enthalpies by 0.06 eV per atom and volumes by 1.7% on average."}, "notes": ["A learned potential took the relaxation's first steps, and DFT finished it. No distortion of lower symmetry was looked for, except any that an order of spins or orbitals brings, so the crystal may be unstable against one.", "The values with spin–orbit coupling rest on a further run, with no atom moved. All the others leave it out. In our tests on six compounds, our DFT code and VASP differed by 0.01 eV per atom on average in the coupling's effect on the formation energy.", "The hull is built from a list of measured and predicted phases of these elements, in the same method. Most of those were relaxed by a learned potential and then loosely by DFT, which in a few left the potential's cell as it was.", "Without spin–orbit coupling, which lowers free atoms of Tl, Pb, Bi and Po, the cohesive energy is too high.", "The density takes Po's mass number as 209.", "A label such as Ba1 counts that element's sites, in the structure's order.", "Our list of phases has no other structure of this formula, so none was compared.", "Nearly all the compounds of Po from which the hull is built are copies of like elements' compounds, so a missing competing phase is likelier than usual.", "Polonium has no stable isotope, so this crystal is radioactive.", "Without spin–orbit coupling, the gap in r²SCAN+rVV10 of a compound of Pb, Bi or Po can be far wider than the real one, as it is in PbTe and Bi₂Te₃.", "With spin–orbit coupling a gap in r²SCAN+rVV10 is usually too narrow, so it needn't be nearer the real one than the gap without."], "values": {"formation_energy_eV_per_atom": -1.938, "energy_above_hull_meV_per_atom": 16, "cohesive_energy_eV_per_atom": 4.29, "band_gap_eV": 1.75, "gap_is_direct": false, "least_direct_gap_eV": 2.1, "density_g_per_cm3": 6.13, "volume_Å3_per_atom": 43.97, "magnetic_order": "none", "formation_energy_with_spin_orbit_eV_per_atom": -1.855, "band_gap_with_spin_orbit_eV": 1.08, "least_direct_gap_with_spin_orbit_eV": 1.54, "dimensions_of_bonding": 3, "is_polar": false, "nearest_neighbours_Å": {"Ba–Se": 3.4, "Ba–Po": 3.52}, "neighbours": {"Ba1": "1 Se at 3.41 Å and 5 Po (2 at 3.54, 2 at 3.55 and 1 at 3.66 Å)", "Ba2": "1 Se at 3.40 Å and 5 Po at 3.52 to 3.62 Å", "Po1": "6 Ba (4 at 3.52 and 2 at 3.66 Å) [octahedron, angles 86 to 94°]", "Po2": "6 Ba (2 at 3.52, 2 at 3.55 and 2 at 3.62 Å) [octahedron, angles 85 to 92°]", "Po3": "6 Ba (4 at 3.54 and 2 at 3.55 Å) [octahedron, angles 86 to 92°]", "Se": "6 Ba (4 at 3.40 and 2 at 3.41 Å) [SeBa₆ octahedron]"}, "lowest_mixture_of_other_formulas": [{"formula": "BaPo", "space_group": "Fm-3m", "share_of_atoms": 0.833, "formation_energy_eV_per_atom": -1.865, "structure_is_by_analogy": true}, {"formula": "BaSe", "space_group": "Fm-3m", "share_of_atoms": 0.167, "formation_energy_eV_per_atom": -2.395, "structure_is_from": "the Materials Project"}], "energy_above_that_mixture_meV_per_atom": 16}, "structure": {"cell": {"a": 8.651, "b": 14.975, "c": 8.642, "beta": 109.51}, "sites": [["Ba", "4i", 0.2614, 0, 0.7437], ["Ba", "8j", 0.241, 0.3398, 0.7426], ["Po", "2a", 0, 0, 0], ["Po", "4g", 0, 0.3295, 0], ["Po", "4h", 0, 0.1662, 0.5], ["Se", "2d", 0, 0.5, 0.5]], "relaxed_in": "r²SCAN+rVV10", "before_relaxation": {"source": "a guess, made by putting other elements into another crystal's structure, with its cell estimated from like compounds, by learned potentials and a fit to DFT's volumes", "space_group": "C2/m", "cell": {"a": 8.682, "b": 15.033, "c": 8.665, "beta": 109.56}, "sites": [["Ba", "4i", 0.2624, 0, 0.7432], ["Ba", "8j", 0.2404, 0.3402, 0.742], ["Po", "2a", 0, 0, 0], ["Po", "4g", 0, 0.3296, 0], ["Po", "4h", 0, 0.1661, 0.5], ["Se", "2d", 0, 0.5, 0.5]]}}, "notes_on_the_results": {"notes": ["The formation energy is relative to bcc Ba, simple cubic Po and trigonal Se.", "The relaxed crystal is itself among the listed phases, one built by analogy with a form of Ba₆Te₅Se.", "No moments survive from a start with parallel spins.", "The band gap is indirect, from Γ to the zone-boundary point k = (0.5, 0.5, −0.5). The least direct gap lies at the zone-boundary point k = (0, 1, 0). Here k is in the reciprocal axes of the conventional cell."]}, "run_times": {"relaxation_and_ground_state": ["The learned potential PET-MAD, first guess at the structure, which DFT may not use (12 atoms): 19 s on 4 vCPUs (Intel Xeon).", "Our DFT code, r²SCAN+rVV10 single point (12 atoms, 3×3×3 k-mesh, spin-polarised): 64 s on 16 vCPUs (Intel Xeon).", "Our DFT code, r²SCAN+rVV10 single point (12 atoms, 18 k-points): 52 s on 4 vCPUs (Intel Xeon).", "Our DFT code, r²SCAN+rVV10 relaxation, 2 runs (12 atoms): 23 s (100 k-points, 2 steps) and 80 s (3×3×3 k-mesh, 6 steps) on 16 vCPUs.", "Our DFT code, r²SCAN+rVV10 single point with band energies, 3 runs (12 atoms, 3×3×3 k-mesh): from 9 s (bands at 17 k-points) to 35 s (bands at 56 k-points) on 16 vCPUs, summing to 76 s.", "Our DFT code, r²SCAN+rVV10+SOC single point with band energies, 2 runs (12 atoms, 18 k-points): 2.1 min (bands at 11 k-points) and 13 min (with a search for the band edges over many further k-points) on 16 vCPUs.", "Together these used 5.3 vCPU-hours."]}}